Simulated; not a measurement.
{"film": "amorphous In–Ga–Zn oxide (In:Ga:Zn = 1:4:1)", "defect": "an oxygen vacancy", "method": "Plane-wave PAW DFT in VASP 6.6.1, with the potentials In_d, Ga_d_GW, Zn, O and H, at 450 eV, in a periodic amorphous cell of about 72 metal atoms, made self-consistent at the one k-point (¼, ¼, ¼). Each run begins with a rough one in PBEsol, which in a charged cell gives a BRMIX warning, as it starts from neutral atoms. Every run is a single point at a structure that r²SCAN relaxed in our DFT code, in a cell that a learned potential had quenched. A defect's structure is a minimum from a search about one site. It needn't be the lowest there, nor its charge the stable one. The cell has one defect for about 100 O, and a uniform background cancels any charge. Its O are matched to the perfect film's by the least movement, which also names any vacant site, and a distance from the defect is from the nearest of that site and its H. r²SCAN and LAK are meta-GGAs, and HSE06 is a screened hybrid. A shift is a core electron's binding energy, as XPS sees it, less its element's mean in the perfect cell. An initial-state shift has no hole, and is that of the depth of r²SCAN's 1s level, for the metals too. A shift with the hole comes from the cost in total energy of taking an electron from one atom's O 1s, In 3d, Ga 2p or Zn 2p shell and out of the cell, while the valence electrons relax, without spin, and the atoms and the other core electrons are held. That cost less the 1s level's depth is set against its mean over eight O, or two atoms of that metal, drawn at random from the perfect cell, and the difference is added to the initial-state shift. A defect's cell is aligned with the perfect one on the levels of the half of the atoms that lie furthest from the defect. The atoms described are any hydroxyl's O, the nearest metal to any H on metal and, where electrons are trapped, the nearby metal or pair of metals whose spheres gain most s electrons in r²SCAN. Beside an H, those must also match the metals that hold the electrons in our DFT code. If that leaves no O or no metal, the most changed one is added, which is that within 4 Å whose 1s level the defect moves most, up or down. In, Ga and Zn count as bonded to O within 2.65, 2.35 and 2.5 Å, and to H within 2.45, 2.2 and 2.25, and H to O within 1.3.", "film's_making": "The film is modelled by 8 cubic, periodic and stoichiometric cells of 174 atoms, with no surface and no hydrogen of their own. A learned potential cooled each from a melt, at 10 K/ps from 1,900 to 700 K, at no pressure. r²SCAN relaxed the cells to zero pressure, though a cube keeps a shear stress of about 1 GPa, and aged them: it put a vacancy (neutral, and +2) or a proton at each O, or a hydride beside each metal atom, relaxed, undid that and relaxed again, and kept any form that was over 0.04 eV lower with no O–O or metal–metal bond. A wider search can still find lower ones. A sputtered or ALD film isn't made so, and its structure may differ.", "known_errors": "An initial-state shift can have the wrong sign beside a defect: in our first 450 or so defects, r²SCAN's hole added 0.4 to 1.0 eV at a hydroxyl, and took 0.3 to 1.0 eV from a metal with trapped electrons, 0.2 ± 0.1 from a hydride's metal and 0.1 ± 0.2 from an O beside a vacancy. Beside a charged defect that was alone, with no free carriers, the shifts would be roughly 0.2 eV higher for each positive charge and lower for each negative one, which can be 100% of them, and that isn't added. The few drawn atoms leave the zero of the shifts with a hole unsure by about 0.04 eV, or 8% of a shift of 0.5 eV. In five defects' cells, a cutoff of 600 eV or four k-points moved r²SCAN's shifts by at most 0.01 eV, or 2% of their mean size. Between gases, such shifts were within about 5% of those of PySCF with all electrons, though each metal had only two or three gases. No larger cell was tried, and no second code has repeated a film.", "lab_check": "Against hydroxyls' measured O 1s shifts in eight crystalline hydroxides and oxyhydroxides, r²SCAN's were 14% (0.16 eV) off on average, mostly too small, which passes our bar of 25%. LAK's and HSE06's were 12% off. In amorphous InGaZnO₄, ZnGa₂O₄ and ZnAl₂O₄, seven separations of O 1s from a metal's line, less the same in that metal's own oxide, were 92% (0.23 eV) off in r²SCAN, which misses that bar, though the sources themselves scatter by 0.1 to 0.3 eV. The shifts of metal–metal bonds in GaSe and InSe had the right sign and were 33% too small, but are too few for a test. No shift at a vacancy or a hydride was checked.", "series": "XPS shifts: oxygen vacancies in amorphous In–Ga–Zn oxide (In:Ga:Zn = 1:4:1)", "cell": {"name": "cell 2, site 164", "atoms_with_no_defect": "In12 Ga48 Zn12 O102", "side_Å": 12.82, "film's_density_g/cm³": 5.53}, "charge": "+2", "metals_about_the_vacant_site_in_the_perfect_film": "In2Ga", "atoms_within_4_Å_of_the_defect_or_described_below,_by_their_numbers_in_this_cell,_xyz_in_Å": "the vacant site: 0.00 0.00 0.00; Ga 58: -0.78 1.83 0.99; O 119: -1.36 0.38 1.93; O 135: 1.10 2.02 1.00; In 9: 2.07 0.90 -1.10; O 150: -1.44 1.98 -0.74; In 8: -1.78 -1.53 1.15; O 113: -0.95 -2.49 -0.48; O 133: -2.97 -0.72 -0.58; Ga 57: 2.28 0.79 2.01; O 163: 0.68 2.06 -2.30; O 97: 3.15 0.15 0.56; In 6: -1.90 -1.75 -2.22; O 103: 1.39 -0.18 3.25; O 115: 2.50 -0.49 -2.49; Ga 41: -3.22 1.19 -1.16; O 125: -0.62 -0.68 -3.51; O 167: -0.68 -2.37 2.76; Zn 62: -0.80 1.33 -3.45; O 75: 1.31 -3.14 -1.98", "atoms": [{"line": "O 1s of atom 135", "is": "the most changed O within 4 Å", "neighbours_(and_how_many_O_each_metal_has)": "Ga at 1.89 Å (4 O), Ga at 1.98 Å (4 O), Ga at 1.98 Å (4 O), In at 2.57 Å (5 O)", "from_the_defect_Å": 2.51, "in_the_perfect_film": "Ga at 1.87 Å (4 O), Ga at 1.92 Å (5 O), Ga at 1.94 Å (4 O), In at 2.62 Å (6 O)", "moved_from_there_Å": 0.19, "initial-state_shift_in_r²SCAN_eV": 1.39, "of_which_the_change_from_the_perfect_film_eV": 0.86, "shift_with_the_hole_eV": {"r²SCAN": 1.24, "LAK": 1.25, "HSE06": 1.28}}, {"line": "In 3d of atom 9", "is": "the most changed metal within 4 Å", "neighbours": "O at 2.01, 2.03, 2.12, 2.17 and 2.57 Å; nearest metal Ga at 3.05 Å", "from_the_defect_Å": 2.51, "in_the_perfect_film": "O at 2.06, 2.11, 2.14, 2.20, 2.28 and 2.62 Å; nearest metal Ga at 3.01 Å", "moved_from_there_Å": 0.43, "initial-state_shift_in_r²SCAN_eV": 0.31, "of_which_the_change_from_the_perfect_film_eV": 0.73, "shift_with_the_hole_eV": {"r²SCAN": 0.25, "LAK": 0.24, "HSE06": 0.33}}], "other_atoms_within_4_Å": {"columns": "the atom (and its neighbours), its distance from the defect in Å, its initial-state shift in r²SCAN, and the change in that from the perfect film, in eV", "rows": ["Ga 58 (4 O, was 5 O) 2.22 0.43 0.67", "O 119 (InGaZn) 2.39 0.47 0.74", "O 150 (Ga3, was Ga4) 2.56 0.39 0.28", "In 8 (5 O, was 6 O) 2.61 0.15 0.44", "O 113 (In2Ga) 2.71 0.12 0.45", "O 133 (In2Ga2) 3.11 0.80 0.23", "Ga 57 (4 O) 3.14 0.15 0.42", "O 163 (InGa2Zn) 3.16 0.08 0.34", "O 97 (InGaZn) 3.20 0.34 0.65", "In 6 (5 O) 3.41 0.45 0.09", "O 103 (Ga2Zn) 3.54 0.27 0.30", "O 115 (In2Ga) 3.56 -0.44 0.22", "Ga 41 (5 O) 3.62 0.41 0.15", "O 125 (In2GaZn) 3.63 0.32 0.09", "O 167 (InGa2) 3.70 0.35 0.17", "Zn 62 (5 O) 3.78 0.18 0.10", "O 75 (InGa2) 3.94 -0.15 -0.04"]}, "initial-state_shifts_in_r²SCAN_of_the_cell's_101_O": {"mean_change_from_the_perfect_film_of_the_12_within_4_Å_eV": 0.36, "greatest_eV": {"here": 1.39, "at_the_same_sites_in_the_perfect_film": 1.29}, "number_over_+0.8_eV": {"here": 2, "at_the_same_sites_in_the_perfect_film": 1}}, "rough_addition_to_the_shifts_beside_the_defect_if_it_were_alone,_with_no_background_or_free_carriers,_as_a_point_charge_in_the_film's_calculated_static_permittivity_eV": 0.44, "mean_seconds_for_one_hole_on_16_vCPUs,_with_the_last_two_starting_from_r²SCAN's_orbitals": {"the start in PBEsol": 294, "r²SCAN": 476, "LAK": 474, "HSE06": 3080}, "run_times": ["r²SCAN ground state, with core levels and field gradients, in VASP, 2 runs (173 to 174 atoms): 726 to 913 s each on 16 vCPUs (AMD EPYC).", "single points with a core hole in r²SCAN, then LAK, then HSE06, in VASP, 2 runs (173 atoms): 3,759 to 4,895 s each on 16 vCPUs (Intel Xeon).", "LAK ground state, with core levels and field gradients, in VASP (173 atoms): 1,243 s on 16 vCPUs (AMD EPYC).", "HSE06 ground state, with core levels and field gradients, in VASP (173 atoms): 2,674 s on 16 vCPUs (Intel Xeon)."]}